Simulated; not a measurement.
{"formula": "As", "space_group": "R-3m", "property": "the elastic constants, and the bulk, shear and Young's moduli", "method": {"name": "small strains, starting from the crystal as relaxed in r²SCAN", "program": "our DFT code", "run_in": "r²SCAN", "as_run": ["Our DFT code strained the relaxed crystal, in r²SCAN."], "by_quantity": ["bulk modulus: r²SCAN, Hill's mean"], "in_general": "The cell is strained slightly along each independent direction, its atoms are relaxed, and the elastic constants are read from the stresses, in the ground state's own method and magnetic order. The moduli are Hill's means for a dense polycrystal at 0 K. They say how a perfect crystal gives at first, and nothing of when it yields or breaks. Our DFT code, VASP or ABINIT gives the forces and stresses, and our own scripts fit the constants to them. Outside our DFT code they also relax the atoms, and they correct VASP's stress for its cutoff."}, "notes": ["Our DFT code strained the relaxed crystal, in r²SCAN."], "caution": "Some of these results are doubtful; see the notes after them.", "values": {"bulk_modulus_in_GPa": 20, "shear_modulus_in_GPa": 14, "Young's_modulus_in_GPa": 33}, "structure": {"cell": {"a": 3.588, "c": 15.311}, "sites": [["As", "6c", 0, 0, 0.2113]], "relaxed_in": "r²SCAN", "starting_structure": "a measured one from the Crystallography Open Database"}, "notes_on_the_results": {"notes": ["Elastic constants in GPa (atoms relaxed under strains of about 1%, x along a and y in the plane of a and b): C₁₁ = 115, C₁₂ = 20.5, C₁₃ = 7.0, C₃₃ = 6.6, C₄₄ = 1.8, C₁₄ = −1.7.", "A polycrystal, by Hill's mean: bulk modulus 20.3 GPa, shear modulus 13.6 GPa, Young's modulus 33.2 GPa, Poisson's ratio 0.23. The crystal is so anisotropic that the mean is only a rough guide, since Reuss's and Voigt's bounds put the bulk modulus between 6.6 and 34.0 GPa and the shear modulus between 3.5 and 23.6 GPa."], "on_the_method": {"caveats": ["Its layers, chains or molecules are all but unbound in this functional, so its volume probably depends on where the relaxation stopped."]}}, "run_times": {"this_calculation": ["Our DFT code, r²SCAN relaxation in a fixed cell for the elastic constants, 4 runs (2 atoms, 1,323 k-points, 4 steps): 18 to 21 s each on 4 vCPUs (AMD EPYC), summing to 76 s."]}}